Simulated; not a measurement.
{"formula": "TbIr2Si2", "space_group": "I4/mmm", "property": "Bader charges", "method": {"name": "r²SCAN, with Bader's analysis of the density", "program": "our DFT code", "known_error": "In our tests on ten compounds of lanthanides with 4f in the core, our DFT code's charge on the lanthanide was 0.03 to 0.08 e higher than VASP's, and no other element's differed by more."}, "notes": ["A Bader charge is not an oxidation state: in a salt it's usually smaller, and in an alloy it also counts how the atoms share the space.", "Our own script averages the atoms' charges, and gives any maximum of the density on a bond between two like atoms of a non-metal or metalloid to those atoms.", "Electrons between the atoms, as in an electride, count as an atom's unless the density has a maximum there.", "The values leave out spin–orbit coupling.", "The remaining notes are on the crystal's structure and ground state.", "Tb is calculated as trivalent, with its 4f electrons held in the core, so their moment and levels are left out. Its PAW file is pslibrary's, regenerated with an added f projector that was set by agreement with VASP.", "The ground state's values with spin–orbit coupling are our DFT code's without it, plus the changes that VASP finds in r²SCAN, since our DFT code can't add it with our PAW files that hold 4f electrons in the core."], "caution": "The crystal's structure or ground state is in some doubt; see the notes after the results.", "structure": {"cell": {"a": 4.063, "c": 9.941}, "sites": [["Tb", "2a", 0, 0, 0], ["Ir", "4d", 0, 0.5, 0.25], ["Si", "4e", 0, 0, 0.3777]], "relaxed_in": "r²SCAN", "starting_structure": "a measured one from the Crystallography Open Database"}, "values": {"mean_charges_e": {"Tb": 1.69, "Ir": -1.61, "Si": 0.77}, "mean_basin_volumes_Å3": {"Tb": 15.7, "Ir": 21.3, "Si": 11.9}}, "ground_state": {"method": "r²SCAN", "program": "our DFT code", "energy_above_hull_meV_per_atom": 0, "magnetic_order_without_4f_moments": "none"}, "notes_on_the_results": {"notes": ["The remaining notes are on the crystal's structure and ground state.", "Learned potentials relaxed some other structures of this formula and put them higher, and DFT didn't calculate them, so one may still be lower."]}, "run_times": {"this_property": ["Our DFT code, r²SCAN single point with Bader charges (5 atoms, 1,125 k-points): 23 s on 4 vCPUs (AMD EPYC)."]}}